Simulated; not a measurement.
{"formula": "Cs3KCd2Cl8", "space_group": "P-3m1", "property": "electric field gradients and quadrupole couplings", "method": {"name": "r²SCAN+rVV10", "program": "dft", "known_error": "In our tests on 74 crystals, 83 quadrupole couplings of various elements lay typically 10% from the measured ones, and within 25% four times in five, though small ones can be far off."}, "notes": ["The gradients are for atoms at rest. Vzz is the tensor's principal value of largest size. A coupling is the size of eQVzz/h, for the isotope's tabulated quadrupole moment Q (Stone, IAEA, INDC(NDS)-0833, 2021). A site's number counts its element's sites in the structure's order.", "The remaining notes are on the crystal's structure and ground state.", "The gap of a halide in r²SCAN+rVV10 is typically 25 to 35% too narrow, by our tests."], "values": {"sites": {"Cs1": {"Vzz_1e21_V_per_m2": -6.62, "asymmetry": 0.0, "isotope": "133Cs", "quadrupole_coupling_size_MHz": 0.549, "highest_NQR_line_MHz": 0.118}, "Cs2": {"Vzz_1e21_V_per_m2": -5.46, "asymmetry": 0.0, "isotope": "133Cs", "quadrupole_coupling_size_MHz": 0.453, "highest_NQR_line_MHz": 0.097}, "K": {"Vzz_1e21_V_per_m2": -1.68, "asymmetry": 0.0, "isotope": "39K", "quadrupole_coupling_size_MHz": 2.45, "highest_NQR_line_MHz": 1.23}, "Cd": {"Vzz_1e21_V_per_m2": -7.84, "asymmetry": 0.0}, "Cl1": {"Vzz_1e21_V_per_m2": 11.9, "asymmetry": 0.0, "Vzz_axis": "along c (towards a neighbouring Cd)", "isotope": "35Cl", "quadrupole_coupling_size_MHz": 23.5, "highest_NQR_line_MHz": 11.7}, "Cl2": {"Vzz_1e21_V_per_m2": 7.95, "asymmetry": 0.04, "Vzz_axis": "towards a neighbouring Cd", "isotope": "35Cl", "quadrupole_coupling_size_MHz": 15.7, "highest_NQR_line_MHz": 7.86}}}, "structure": {"cell": {"a": 7.556, "c": 9.859}, "sites": [["Cs", "1a", 0, 0, 0], ["Cs", "2d", "1/3", "2/3", 0.3918], ["K", "1b", 0, 0, 0.5], ["Cd", "2d", "1/3", "2/3", 0.8172], ["Cl", "2d", "1/3", "2/3", 0.0601], ["Cl", "6i", 0.1667, 0.8333, 0.6981]], "relaxed_in": "r²SCAN+rVV10", "starting_structure": "a calculated one from the Alexandria database"}, "ground_state": {"method": "r²SCAN+rVV10", "program": "dft", "energy_above_hull_meV_per_atom": 79, "magnetic_order": "none"}, "notes_on_the_results": {"notes": ["By Löwdin's projections, Cl1's p orbital along the axis of Vzz holds 1.75 electrons, and the two across it 1.94 each on average; Cl2's p orbital along the axis of Vzz holds 1.83 electrons, and the two across it 1.90 each on average. These counts move charge from anions to cations, so they compare only between sites with like neighbours, and to about 0.03 electron. In our tests an imbalance of under 0.2 electron followed the gradient poorly."]}, "run_times": {"this_property": ["r²SCAN+rVV10 single point with electric field gradients (14 atoms, 100 k-points): 33 s on 4 vCPUs (Intel Xeon).", "r²SCAN+rVV10 single point (14 atoms, 100 k-points): 37 s on 4 vCPUs (Intel Xeon).", "Together these used 4.7 vCPU-minutes."]}}